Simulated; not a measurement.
{"formula": "ScNi2Ge", "space_group": "Cmcm", "property": "plasma frequency and Fermi velocity", "method": {"name": "r²SCAN", "program": "The DFT code and BoltzTraP2 26.3.1", "known_error": "In our tests on 28 metals, its plasma frequencies missed the measured ones by 13% in the median and were mostly too high, most of all in the magnets Fe and FeSn, at 1.7 and 2.6 times the measured."}, "notes": ["BoltzTraP2 interpolated the bands from 308 irreducible k-points. The sums over the Fermi surface are at 300 K, without spin–orbit coupling. The plasma frequency is Drude's, unscreened. All electrons are taken to have one mean free path λ, which isn't calculated. Correlations that make electrons heavier are left out."], "structure": {"cell": {"a": 3.531, "b": 9.613, "c": 6.651}, "sites": [["Sc", "4c", 0, 0.0476, 0.25], ["Ni", "8f", 0, 0.364, 0.0551], ["Ge", "4c", 0, 0.7662, 0.25]], "relaxed_in": "r²SCAN", "starting_structure": "a calculated one from the Alexandria database"}, "values": {"plasma_frequency_eV": 3.61, "rms_fermi_velocity_1e5_m_per_s": 4.01, "resistivity_times_mean_free_path_1e-16_ohm_m2": 16.7, "lowest_plasma_frequency_eV": 2.4, "highest_plasma_frequency_eV": 4.99, "resistivity_times_mean_free_path_along_best_axis_1e-16_ohm_m2": 9.64, "resistivity_times_mean_free_path_along_worst_axis_1e-16_ohm_m2": 34.1}, "ground_state": {"method": "r²SCAN", "program": "dft", "energy_above_hull_meV_per_atom": 67, "magnetic_order": "none"}, "notes_on_the_results": {"notes": ["The plasma frequency is 4.99 eV along a, 2.88 along c and 2.40 along b, with a root mean square of 3.61. On their own k-mesh, these sums have 0.44 states per eV and atom at the Fermi level.", "The resistivity times λ is 9.64 × 10⁻¹⁶ Ω m² along a, 21.7 along c and 34.1 along b, with a harmonic mean of 16.7.", "The remaining notes are on the crystal's structure and ground state.", "Another structure of this formula, one from Alexandria in space group P6_3/mmc, lies 40 meV per atom below the crystal."]}, "run_times": {"this_property": ["r²SCAN single point with band energies (8 atoms, 400 k-points, bands at 144 k-points): 14 s on 4 vCPUs (AMD EPYC).", "r²SCAN single point with band energies, 2 runs (8 atoms, 400 k-points): 10 s (bands at 308 k-points) and 19 s (bands at 320 k-points) on 16 vCPUs (Intel Xeon).", "BoltzTraP2, band interpolation and Boltzmann transport, 2 runs (8 atoms, 6 bands): 3 s (144 irreducible k-points) and 3 s (308 irreducible k-points) on 4 vCPUs (Intel Xeon).", "Together these used 9.1 vCPU-minutes."]}}